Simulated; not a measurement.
{"title": "the dangling bond of (*Ge)(*GeH)₂Ge• taking I from CF₃I, on Ge(110), with one H on each top Ge atom", "sort": "a dangling bond's halogenation", "process": "chemical etching, by neutral molecules or atoms in a vacuum, with no ions, light or solvent", "equation": "(*Ge)(*GeH)₂Ge• + CF₃I(g) → (*Ge)(*GeH)₂GeI + CF₃(g)", "notation": "A star marks an atom that is bound to the rest of the solid, a dot a dangling bond, and (g) one molecule or atom in the gas.", "surface": "Ge(110), with one H on each top Ge atom. On the reacting Ge atom, H was taken off, which leaves a dangling bond.", "molecules": ["CF₃I, trifluoroiodomethane"], "series": [{"series": "A dangling bond takes a halogen from a molecule (the surface: Ge(110), with one H on each top Ge atom; the site: 1; the atom's end groups: none; the atom's bonds to the solid: 3)", "what_changes": "the etchant", "here": "CF₃I"}, {"series": "A dangling bond takes a halogen from a molecule (the etchant: CF₃I; the atom's end groups: none; the atom's bonds to the solid: 3)", "what_changes": "the surface and its site", "here": "Ge(110), with one H on each top Ge atom; site 1; (*Ge)(*GeH)₂Ge"}], "method": {"slab": "The slab was cut from the bulk crystal, with 5 atomic layers and an H-capped back. The lowest layer and its H are held. For this record DFT relaxed all but the 24 held atoms of the slab's 83 (Ge₆₀H₂₃), in a periodic cell of 12.00 by 11.31 Å at 90° (1.36 nm²) that is 30 Å high. The cell's sides and the held atoms' places were set beforehand, with our DFT code, another plane-wave PAW code.", "dft": "Plane-wave PAW DFT in VASP 6.6.1, with a cutoff of 500 eV, a 2×2 mesh of k-points shifted from Γ by 0.5 and 0.5 of a step, Gaussian smearing of 0.01 eV and a dipole correction. Each gas is one molecule in a box, at the same cutoff. The PAW datasets are VASP's C_GW_new, F_GW_new, Ge_GW, Ge_d, H_GW and I, whose projectors are applied in real space on slabs. Of an element's two, the one with the d shell as valence is for its atoms in the bonds that the search named, those that leave, those bound to N, O or F before the step, and a gas's. Structures were converged on r²SCAN+rVV10's own forces, to 0.045 eV/Å unless a doubt says otherwise, by our optimiser, in which a learned potential only chooses the next point. Each energy is then a single point from a fresh start, with its total moment held at a whole number. Where a closed shell on a slab had orbitals that polarise easily, or a narrow gap, a start with opposed moments was tried too, and a triplet if that won, if the gap was narrow or, in r²SCAN+rVV10, if one atom had filled and empty levels close together. A molecule with a small gap was tried at other total moments. Other methods began from r²SCAN+rVV10's moments, and on a slab kept an open shell's total. The lowest state is given, and that search can miss a lower one. The values in HSE06-D3(BJ), rev-vdW-DF2 and RPBE are such single points on r²SCAN+rVV10's structures, and not those methods' own minima or saddles. RPBE has no dispersion term, so can put a state that dispersion binds, as it does a large adsorbed molecule, far too high. Short launches in RPBE start each run, seed its spins, and print the charges of r²SCAN+rVV10's orbitals, which they then hold still. Their energies and forces, of which VASP can warn, aren't used. HSE06's exact exchange is on VASP's coarser grid (PRECFOCK = Fast), which by an estimate puts about 1% of such cases off by 0.02 to 0.05 eV, or over 10% of a small value.", "search": "Paths were searched with the potential PET-MAD (PET-MAD-S 1.6, learned from r²SCAN without spin), with D3(BJ) added. From 1 choice of reacting atoms it relaxed 80 poses with the bonds half made, tried to climb from 16 of them to saddles, and drove the bonds from 10 other starts, and found 9 paths, repeats included. One of the lowest paths was then tried in DFT. A lower path, or another reaction altogether, may exist. Any barrier between the gas and the path's start wasn't searched for in DFT. Beside those counts, a second search from 40 new starts, with another learned potential, offered DFT one further path. The path that is given came from it. The lowest product was also sought by a second search, from new starts.", "clusters": "A value “on a cluster” is the slab's in HSE06-D3(BJ), plus the named method's less HSE06-D3(BJ)'s on CH9F3Ge4I, which is cut from each structure around the reacting atoms, with H on its 7 cut bonds. A gas is its own cluster. Those runs are PySCF's, all-electron and scalar-relativistic (X2C), with density fitting and no counterpoise correction. The functionals are in x2c-TZVPPall with added diffuse functions, and the VV10 and rVV10 terms are evaluated on densities that were converged without them. Whatever the cluster leaves out, such as most of a molecule's binding by dispersion, stays the hybrid's. As a test of the cut, the change from r²SCAN+rVV10 to HSE06-D3(BJ) in the reaction energy differs by 0.11 eV between cluster and slab, or 27% of that value. In six steps of deposition, ωB97M-V's values on a cluster lay a mean 0.07 eV (6%) from its values on the whole slab in our DFT code, mostly binding more, and 0.19 eV (25%) for one adsorption.", "zero_point_terms": "They are harmonic, from the vibrations of 11 atoms at and around the reacting bonds, with all the others held. DFT's are from central differences of 0.03 Å, which soften the turning of an X–H, so that a free H₂'s or HF's reads up to about 200i cm⁻¹. "}, "known_errors": ["For five abstractions of H from silanes and germane by H or Br atoms in the gas, whose measured activation energies are 0.03 to 0.22 eV, r²SCAN+rVV10 and HSE06-D3(BJ) gave no barrier, and CCSD(T) on r²SCAN+rVV10's paths was 67% too low, so all missed our mark. These checks, and any counts of repeated searches, are from calculations in our DFT code, another code. The quickest 26 of 28 steps that were searched afresh in both codes had the same sort of outcome, though in one a search found only a part of the path. Their r²SCAN+rVV10 barriers and other energies differed by a mean 0.018 eV (under 2%), and by at most 0.05 eV but for two reaction energies (0.13 and 0.28 eV), whose searches probably found different products. The other 2 weren't compared.", "In a random 44 steps with a whole barrier, a harder search from another seed moved that by a mean 0.04 eV (3%), and lowered no highest saddle by over 0.05 eV, but in two it found only a barrier 0.3 or 0.5 eV (5 or 48%) higher. Of eight with a partial or stray path, it lowered one by 1.05 eV (75% of those barriers' mean). Of 11 with no barrier, it gave a saddle in one. ", "Energies are electronic ones, extrapolated to no smearing, with no zero-point, thermal or entropy terms and no spin–orbit coupling. They hold for this slab and coverage, and the slab's size wasn't varied for this case."], "doubts": ["Semilocal DFT spreads an unpaired electron too widely, which usually lowers a radical's barriers, and can remove them."], "reacting_bonds": {"mechanism_searched": "The reacting Ge atom takes I from the molecule, whose rest leaves as a radical.", "site_and_mechanism": "directly", "bonds_to_form": ["Ge49–I88"], "bonds_to_break": ["I88–C84"]}, "outcome": "No barrier was found along this path. DFT followed it downhill to the reacted state. It starts 0.17 eV below the reactants apart, with the gas's nearest atom 3.7 Å from one of the surface's. The gas can also stay whole, as the adsorbed complex, and the barrier from that is unknown. The step's largest rise is from the path's end to the products apart.", "values": [{"quantity": "barrier from the path's start to its end", "definition": "No saddle was found, in r²SCAN+rVV10. The other methods didn't test that.", "eV": {"r²SCAN+rVV10": 0.0}}, {"quantity": "largest rise", "definition": "Each method's own largest rise from one state to a later one, between the reactants and the products, among the states that it calculated. In r²SCAN+rVV10 it's from the path's end to the products apart.", "eV": {"r²SCAN+rVV10": 0.17, "HSE06-D3(BJ)": 0.13, "rev-vdW-DF2": 0.2, "RPBE": 0.09, "ωB97M-V on a cluster": 0.12}, "agreement": "The slab's 3 methods with dispersion span 0.07 eV, or 41% of r²SCAN+rVV10's value.", "zero_point_term_to_add_eV": {"r²SCAN+rVV10": 0.0}}, {"quantity": "adsorption energy", "definition": "The energy of the adsorbed complex less that of the reactants apart. It's negative where the gas binds, before it reacts. Only places near the reacting sites were searched.", "eV": {"r²SCAN+rVV10": -0.27, "HSE06-D3(BJ)": -0.32, "rev-vdW-DF2": -0.26, "RPBE": 0.14, "ωB97M-V on a cluster": -0.29}, "agreement": "The slab's 3 methods with dispersion agree on the sign, and span 0.06 eV, or 22% of r²SCAN+rVV10's value. RPBE, without dispersion, has the opposite sign to r²SCAN+rVV10.", "zero_point_term_to_add_eV": {"r²SCAN+rVV10": 0.01}}, {"quantity": "reaction energy", "definition": "The energy of the products apart less that of the reactants apart. It's negative where the step releases energy. The surface after was relaxed from this path's end, and may not be in its lowest form.", "eV": {"r²SCAN+rVV10": -0.39, "HSE06-D3(BJ)": -0.57, "rev-vdW-DF2": -0.2, "RPBE": 0.03, "ωB97M-V on a cluster": -0.38}, "agreement": "The slab's 3 methods with dispersion agree on the sign, and span 0.37 eV, or 95% of r²SCAN+rVV10's value.", "zero_point_term_to_add_eV": {"r²SCAN+rVV10": -0.02}}, {"quantity": "reaction energy before anything leaves", "definition": "The energy of the path's end less that of the reactants apart.", "eV": {"r²SCAN+rVV10": -0.57, "HSE06-D3(BJ)": -0.69, "rev-vdW-DF2": -0.4, "RPBE": 0.09, "ωB97M-V on a cluster": -0.5}, "agreement": "The slab's 3 methods with dispersion agree on the sign, and span 0.29 eV, or 51% of r²SCAN+rVV10's value. RPBE, without dispersion, has the opposite sign to r²SCAN+rVV10.", "zero_point_term_to_add_eV": {"r²SCAN+rVV10": -0.02}}, {"quantity": "desorption energy of what leaves", "definition": "The energy of the products apart less that of the path's end. It includes the surface's relaxation afterwards, and no barrier to it was searched for.", "eV": {"r²SCAN+rVV10": 0.17, "HSE06-D3(BJ)": 0.13, "rev-vdW-DF2": 0.2, "RPBE": -0.05, "ωB97M-V on a cluster": 0.12}, "agreement": "The slab's 3 methods with dispersion agree on the sign, and span 0.07 eV, or 41% of r²SCAN+rVV10's value. RPBE, without dispersion, has the opposite sign to r²SCAN+rVV10.", "zero_point_term_to_add_eV": {"r²SCAN+rVV10": 0.0}}], "notes": ["A separate search over sites and conformers found no product of this equation alone that lies more than 0.05 eV below this path's."], "states": {"about": "All of these are r²SCAN+rVV10's, unless a key names another method. An atom's number is its place in the cell, and a bonded neighbour is any atom within about 1.3 times the sum of the covalent radii, which at a saddle can be a mere contact. Energies count from the surface before the step, with any arriving gas far away. Stiff vibrations are the harmonic ones above 1300 cm⁻¹, of the atoms around the reacting bonds alone. An atom's moment is that within its Voronoi cell. A slab's gap and edges are those of the whole thin slab at its k-points, surface states and underside included, so they aren't the material's own. Those points omit Γ, so they can overstate even the slab's gap, and serve only to compare states. Where a molecule has no bound empty level, its LUMO is a state of its box. The dipole is the whole cell's, and is positive where its positive end is on top. Bader's charges are left out where their basins were doubtful, and on a slab with covalent bonds between like atoms, where their signs can mislead. Hirshfeld's are on another scale, and are usually several times smaller. ", "in_order": [{"state": "the surface before the step", "is": "a minimum", "stiff_vibrations_per_cm": [2062, 2066], "bonded_neighbours_Å": {"Ge49": "Ge55 2.43, Ge57 2.43, Ge45 2.44"}, "hirshfeld_charges_e": {"Ge49": 0.01}, "moments_muB": {"cell": 1.0, "Ge49": 0.57}, "gap_eV": {"r²SCAN+rVV10": 0.82, "HSE06-D3(BJ)": 1.15}, "band_edges_from_the_vacuum_eV": {"r²SCAN+rVV10": {"highest_filled": -4.87, "lowest_empty": -4.05}, "HSE06-D3(BJ)": {"highest_filled": -5.03, "lowest_empty": -3.88}}, "dipole_e_Å": -0.03}, {"state": "the arriving gas", "is": "a molecule of CIF₃", "lengths_Å": {"I88–C84": 2.16}, "bonded_neighbours_Å": {"C84": "F86 1.33, F87 1.33, F85 1.33, I88 2.16", "I88": "C84 2.16"}, "hirshfeld_charges_e": {"C84": 0.25, "I88": 0.01}, "homo_lumo_gap_eV": {"r²SCAN+rVV10": 4.69, "HSE06-D3(BJ)": 5.58}}, {"state": "the adsorbed complex", "is": "a minimum off the path, the lowest that was found with the gas whole, which may lie at another site", "energy_eV": -0.27, "lengths_Å": {"I88–C84": 2.16, "I88–Ge49": 3.83, "I88–Ge57": 4.21}, "stiff_vibrations_per_cm": [2053, 2066], "bonded_neighbours_Å": {"Ge49": "Ge57 2.43, Ge55 2.43, Ge45 2.44", "Ge57": "H80 1.55, Ge49 2.43, Ge51 2.43, Ge40 2.45", "C84": "F86 1.33, F85 1.33, F87 1.33, I88 2.16", "I88": "C84 2.16"}, "hirshfeld_charges_e": {"Ge49": 0.0, "Ge57": 0.04, "C84": 0.26, "I88": 0.06}, "moments_muB": {"cell": 1.0, "Ge49": 0.54}, "gap_eV": {"r²SCAN+rVV10": 0.79, "HSE06-D3(BJ)": 1.14}, "dipole_e_Å": 0.01}, {"state": "the path's start", "is": "no minimum, but the point from which DFT's free relaxation began, as the potential's search placed it", "energy_eV": -0.17, "lengths_Å": {"Ge49–I88": 4.54, "I88–C84": 2.17}}, {"state": "the path's end", "is": "a minimum", "energy_eV": -0.57, "lengths_Å": {"Ge49–I88": 2.59, "I88–C84": 3.29}, "stiff_vibrations_per_cm": [2073, 2076], "bonded_neighbours_Å": {"Ge49": "Ge55 2.43, Ge57 2.43, Ge45 2.45, I88 2.59", "C84": "F85 1.32, F86 1.32, F87 1.33", "I88": "Ge49 2.59"}, "hirshfeld_charges_e": {"Ge49": 0.06, "C84": 0.25, "I88": -0.06}, "moments_muB": {"cell": 1.0, "C84": 0.69}, "gap_eV": {"r²SCAN+rVV10": 1.75, "HSE06-D3(BJ)": 2.06}, "dipole_e_Å": -0.24}, {"state": "the surface after the step", "is": "a minimum", "lengths_Å": {"Ge49–I88": 2.57}, "stiff_vibrations_per_cm": [2072, 2077], "bonded_neighbours_Å": {"Ge49": "Ge57 2.43, Ge55 2.43, Ge45 2.45, I88 2.57", "I88": "Ge49 2.57"}, "hirshfeld_charges_e": {"Ge49": 0.06, "I88": -0.06}, "gap_eV": {"r²SCAN+rVV10": 2.06, "HSE06-D3(BJ)": 2.41}, "band_edges_from_the_vacuum_eV": {"r²SCAN+rVV10": {"highest_filled": -5.19, "lowest_empty": -3.13}, "HSE06-D3(BJ)": {"highest_filled": -5.38, "lowest_empty": -2.97}}, "dipole_e_Å": -0.18}, {"state": "the leaving gas", "is": "a molecule of CF₃", "bonded_neighbours_Å": {"C84": "F87 1.32, F85 1.32, F86 1.32"}, "hirshfeld_charges_e": {"C84": 0.25}, "moments_muB": {"molecule": 1.0, "C84": 0.74}, "homo_lumo_gap_eV": {"r²SCAN+rVV10": 3.85, "HSE06-D3(BJ)": 4.78}}]}, "structures": {"about": "Positions in Å of the reacting groups and the atoms that hold them, with the vacuum along +z. The minima and saddles are r²SCAN+rVV10's. The slab is periodic in its plane, so two bonded atoms may be printed a cell apart.", "the path's start": "Ge45 6.00 0.01 13.26; Ge49 6.00 1.40 15.26; Ge55 4.01 2.80 15.24; Ge57 7.99 2.80 15.24; C84 5.91 -1.35 21.37; F85 6.21 -0.40 22.25; F86 4.70 -1.83 21.66; F87 6.79 -2.34 21.51; I88 5.95 -0.57 19.35", "the path's end": "Ge45 6.00 -0.03 13.25; Ge49 6.00 1.51 15.16; Ge55 3.97 2.85 15.20; Ge57 8.03 2.85 15.21; C84 5.45 -2.49 19.16; F85 5.84 -2.19 20.39; F86 4.16 -2.81 19.14; F87 6.19 -3.47 18.66; I88 5.96 0.25 17.42"}, "run_times": ["search for the step's paths with the learned potential PET-MAD and D3(BJ) (88 atoms): 966 s on 16 vCPUs (Intel Xeon).", "starts for a second search with the learned potential PET-MAD and D3(BJ) (88 atoms): 260 s on 8 vCPUs (AMD EPYC).", "searches for saddles and their ends with a learned potential, and not DFT (88 atoms): 53 s on one shared H100.", "single points on a second search's paths with the learned potential PET-MAD and D3(BJ) (88 atoms): 61 s on 4 vCPUs (AMD EPYC).", "search for the lowest product with the learned potential PET-MAD and D3(BJ) (88 atoms): 102 s on 16 vCPUs (Intel Xeon).", "first guesses at the step's saddles with the learned potential PET-MAD and D3(BJ) (88 atoms): 157 s on 16 vCPUs (Intel Xeon).", "relaxations with a learned potential, and not DFT (84 atoms): 18 s on one shared H100.", "checks of the proposed structures with the learned potential PET-MAD and D3(BJ) (88 atoms): 41 s on 8 vCPUs (AMD EPYC).", "single points of a molecule or a capped cluster in HSE06-D3(BJ), ωB97M-V, r²SCAN+rVV10, in a triple-zeta basis, in PySCF, 4 runs (4 to 14 atoms): 82 to 234 s each on 8 vCPUs (AMD EPYC, Intel Xeon).", "single points of a molecule or a capped cluster in HSE06-D3(BJ), ωB97M-V, r²SCAN+rVV10, in a triple-zeta basis, in PySCF, 2 runs (18 atoms): 348 to 486 s each on 16 vCPUs (AMD EPYC)."]}